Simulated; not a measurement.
{"series": "Binding of L, with a charge of −4, to give Sr(II) with 1 × L, at a net charge of −2", "what_changes": "the ligand L", "about": "These values are gathered from the members' own records, and the series may have further members that aren't given here. A pair of members is compared in the methods that have both. The methods disagree on it if two put it in opposite orders, each by more than any stated margin, and it's otherwise too close to tell if one is within that margin. Signs are counted likewise. A percentage is null where the mean size is within the margin. Agreement between methods doesn't show that they're right.", "quantities": [{"quantity": "log₁₀ K of binding, with 12 outer waters", "methods_and_checks": ["Single points in def2-TZVPD and SMD water, with any CCSD(T) in a local approximation (DLPNO) and near its basis limit, on B3LYP-D4's structures and vibrations of the lowest forms that a learned potential proposed, at 25 °C. Any CCSD(T) has ωB97M-V's outer waters. All methods share their arrangements, which scatter by about 6 kJ/mol a solute, so small differences between members may be chance. Against 553 binding constants that were measured, or follow from measured constants, ωB97M-V's values with 12 outer waters were 2.5 powers of ten off on average (50% of their mean size), with a mean error of +1.8. The other methods' average misses were: PBE0-D3(BJ) 3.3, r²SCAN-D4 2.9, CCSD(T) 2.5 (on 131). Between like-charged cases that differ only in the ion or the ligand, the 2741 changes were off by 67% of their measured mean size, and 92% of the 1754 of a power of ten or more had the right sign. Within one oxidation state, the 2708 changes were off by 67% of their measured mean size, and 92% of the 1736 of a power of ten or more had the right sign. The check of ωB97M-V, whose marks were 2 powers of ten, 50% and 85%, was missed."], "members": [{"member": "1-hydroxyethane-1,1-diphosphonate, as C₂H₄O₇P₂⁴⁻", "note": "[Sr(H₂O)₉]²⁺ + C₂H₄O₇P₂⁴⁻ ⇌ [Sr(C₂H₄O₇P₂)(H₂O)₅]²⁻ + 4 H₂O.", "ωB97M-V": 9.3, "PBE0-D3(BJ)": 12.5, "r²SCAN-D4": 10.2}, {"member": "ethylenediaminetetraacetate, as C₁₀H₁₂N₂O₈⁴⁻", "note": "[Sr(H₂O)₉]²⁺ + C₁₀H₁₂N₂O₈⁴⁻ ⇌ [Sr(C₁₀H₁₂N₂O₈)(H₂O)₃]²⁻ + 6 H₂O.", "ωB97M-V": 20.6, "PBE0-D3(BJ)": 22.7, "r²SCAN-D4": 22.0}], "agreement": {"margin": 0.5, "all methods": {"on_each_member's_sign": {"agree": 2, "disagree": 0}, "on_each_pair's_order": {"agree": 1, "disagree": 0}}, "PBE0-D3(BJ) against ωB97M-V": {"on_each_member's_sign": {"agree": 2, "disagree": 0}, "on_each_pair's_order": {"agree": 1, "disagree": 0}, "mean_difference": 2.65, "mean_absolute_difference_as_percent_of_the_mean_size": 17.7, "mean_absolute_difference_in_changes_between_members_as_percent_of_their_mean_size": 9.7}, "r²SCAN-D4 against ωB97M-V": {"on_each_member's_sign": {"agree": 2, "disagree": 0}, "on_each_pair's_order": {"agree": 1, "disagree": 0}, "mean_difference": 1.15, "mean_absolute_difference_as_percent_of_the_mean_size": 7.7, "mean_absolute_difference_in_changes_between_members_as_percent_of_their_mean_size": 4.4}}}, {"quantity": "log₁₀ K of binding, with no outer waters", "methods_and_checks": ["Single points in def2-TZVPD and SMD water, with any CCSD(T) in a local approximation (DLPNO) and near its basis limit, on B3LYP-D4's structures and vibrations of the lowest forms that a learned potential proposed, at 25 °C. Each species' form was chosen by ωB97M-V, allowing for outer waters, and so needn't be its lowest without them, or in another method. Against 553 binding constants that were measured, or follow from measured constants, ωB97M-V's values with no outer waters were 9.3 powers of ten off on average (185% of their mean size), with a mean error of +9.3. The other methods' average misses were: PBE0-D3(BJ) 10.0, r²SCAN-D4 10.1, LC-ωPBE-D3(BJ) 10.4, CCSD(T) 9.1 (on 188). Between like-charged cases that differ only in the ion or the ligand, the 2741 changes were off by 121% of their measured mean size, and 93% of the 1754 of a power of ten or more had the right sign. Within one oxidation state, the 2708 changes were off by 120% of their measured mean size, and 93% of the 1736 of a power of ten or more had the right sign. The check of ωB97M-V, whose marks were 2 powers of ten, 50% and 85%, was missed."], "members": [{"member": "1-hydroxyethane-1,1-diphosphonate, as C₂H₄O₇P₂⁴⁻", "note": "[Sr(H₂O)₉]²⁺ + C₂H₄O₇P₂⁴⁻ ⇌ [Sr(C₂H₄O₇P₂)(H₂O)₅]²⁻ + 4 H₂O.", "ωB97M-V": 18.6, "PBE0-D3(BJ)": 20.4, "r²SCAN-D4": 18.7, "LC-ωPBE-D3(BJ)": 20.8}, {"member": "ethylenediaminetetraacetate, as C₁₀H₁₂N₂O₈⁴⁻", "note": "[Sr(H₂O)₉]²⁺ + C₁₀H₁₂N₂O₈⁴⁻ ⇌ [Sr(C₁₀H₁₂N₂O₈)(H₂O)₃]²⁻ + 6 H₂O.", "ωB97M-V": 25.8, "PBE0-D3(BJ)": 25.8, "r²SCAN-D4": 24.2, "LC-ωPBE-D3(BJ)": 27.8}], "agreement": {"margin": 0.5, "all methods": {"on_each_member's_sign": {"agree": 2, "disagree": 0}, "on_each_pair's_order": {"agree": 1, "disagree": 0}}, "PBE0-D3(BJ) against ωB97M-V": {"on_each_member's_sign": {"agree": 2, "disagree": 0}, "on_each_pair's_order": {"agree": 1, "disagree": 0}, "mean_difference": 0.9, "mean_absolute_difference_as_percent_of_the_mean_size": 4.1, "mean_absolute_difference_in_changes_between_members_as_percent_of_their_mean_size": 25.0}, "r²SCAN-D4 against ωB97M-V": {"on_each_member's_sign": {"agree": 2, "disagree": 0}, "on_each_pair's_order": {"agree": 1, "disagree": 0}, "mean_difference": -0.75, "mean_absolute_difference_as_percent_of_the_mean_size": 3.8, "mean_absolute_difference_in_changes_between_members_as_percent_of_their_mean_size": 23.6}, "LC-ωPBE-D3(BJ) against ωB97M-V": {"on_each_member's_sign": {"agree": 2, "disagree": 0}, "on_each_pair's_order": {"agree": 1, "disagree": 0}, "mean_difference": 2.1, "mean_absolute_difference_as_percent_of_the_mean_size": 9.5, "mean_absolute_difference_in_changes_between_members_as_percent_of_their_mean_size": 2.8}}}, {"quantity": "the product's shortest bond from the centre to that ligand, in Å", "methods_and_checks": ["B3LYP-D4 in C-PCM water, with no outer waters. Each species' form was chosen by ωB97M-V, allowing for outer waters, and so needn't be its lowest without them, or in another method."], "members": [{"member": "1-hydroxyethane-1,1-diphosphonate, as C₂H₄O₇P₂⁴⁻", "note": "In [Sr(C₂H₄O₇P₂)(H₂O)₅]²⁻.", "B3LYP-D4": 2.467}, {"member": "ethylenediaminetetraacetate, as C₁₀H₁₂N₂O₈⁴⁻", "note": "In [Sr(C₁₀H₁₂N₂O₈)(H₂O)₃]²⁻.", "B3LYP-D4": 2.567}]}]}